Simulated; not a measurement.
{"formula": "Ba8MgGa2", "space_group": "Imm2", "property": "Bader charges", "method": {"name": "r²SCAN, with Bader's analysis of the density", "program": "our DFT code", "known_error": "In our tests on over 100 crystals, our DFT code's and VASP's mean charges of an element differed by 0.01 e in the median, and by about 0.3 e at most, in perchlorates, where our DFT code's match a calculation with all the electrons."}, "notes": ["Sites are numbered by element in the order of the structure's list, and are given only where an element's atoms differ by 0.05 e or more.", "A Bader charge is not an oxidation state: in a salt it's usually smaller, and in an alloy it also counts how the atoms share the space.", "Our own script averages the atoms' charges, and gives any maximum of the density on a bond between two like atoms of a non-metal or metalloid to those atoms."], "caution": "Some of these results are doubtful; see the notes after them.", "structure": {"cell": {"a": 6.054, "b": 20.01, "c": 8.305}, "sites": [["Ba", "2a", 0, 0, 0], ["Ba", "2b", 0, 0.5, 0.2227], ["Ba", "4d", 0, 0.1637, 0.6443], ["Ba", "4d", 0, 0.2101, 0.1007], ["Ba", "4d", 0, 0.3968, 0.7751], ["Mg", "2a", 0, 0, 0.4335], ["Ga", "4d", 0, 0.3411, 0.3888]], "relaxed_in": "r²SCAN", "starting_structure": "a calculated one from the Alexandria database"}, "values": {"mean_charges_e": null}, "ground_state": {"method": "r²SCAN", "program": "our DFT code", "energy_above_hull_meV_per_atom": 38, "magnetic_order": "ferromagnetic"}, "notes_on_the_results": {"notes": ["A run for this analysis departs from the ground state's: a moment differs by 0.31 μB. So one of the two isn't converged, or they are in different states. For that reason its figures, which follow, don't count as the crystal's values.", "Bader charges, in e, as each element's mean: Ba +0.76, Mg −1.74 and Ga −2.15.", "Where an element's atoms differ, their charges by site are: Ba1 +0.70, Ba2 +0.83, Ba3 +0.86, Ba4 +0.74 and Ba5 +0.66.", "The atoms' regions have mean volumes, in Å³, of: Ba 40.5, Mg 61.2 and Ga 58.7.", "The remaining notes are on the crystal's structure and ground state.", "DFT often gives a metal weak moments that the real one lacks, so this one's may not be real."]}, "run_times": {"this_property": ["Our DFT code, r²SCAN single point with Bader charges, 2 runs (11 atoms, 200 k-points, spin-polarised): 2.5 to 6.1 min each on 16 vCPUs (AMD EPYC)."]}}